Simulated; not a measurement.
{"subject": "Segregation of O as an interstitial to the (011) twin boundary of TiSi2 (C54)", "series": ["Guests as interstitials at the (011) twin boundary of TiSi2 (C54), in which the guest changes", "O as an interstitial at the grain boundaries of TiSi2 (C54), in which the boundary changes"], "method": "Plane-wave PAW r²SCAN, at a cutoff of 540 eV, with no spin–orbit coupling, zero-point energy or entropy. The periodic cell has 192 sites and one guest for every 1.13 nm² of the boundary, 11.2 Å from its images. Its size is fixed, and its second boundary, whose atoms are held, is 12.0 Å away. The learned potential PET-MAD proposed forms at the boundary from 65 starts. r²SCAN relaxed 6 of those forms, mostly the likeliest to be lowest. The perfect crystal, in a cell of 96 sites, was searched likewise. Throughout, the perfect crystal included, the guest is an added atom. It may prefer another sort of site, which isn't compared here. A guest beside a vacancy wasn't tried, and a large one may lie lower there. Relaxations ran to 0.015 eV/Å, looser than the program's default, on 4 k-points with a Gaussian smearing of 0.25 eV. Each energy is a single point on 22 k-points, at a smearing of 0.15 eV, with a search for lower electronic states, extrapolated to no smearing. In those the program solves a few k-points and interpolates to the rest, which isn't its default, and the search's trials take a coarser mesh. The other cells' meshes are about as dense. The other methods are such single points on r²SCAN's lowest structures, scaled to their own volume of TiSi2: PBEsol (510 eV, lengths × 0.996) and RPBE (510 eV, lengths × 1.0114). Neighbours are an element's atoms up to 1.25 times as far as its nearest. A segregation energy is a form's energy less that of the guest's lowest form in the perfect crystal, so a negative one means that the boundary binds it. Whether the guest would dissolve or precipitate isn't tested.", "known_errors": "In our tests on 6 cases in conducting compounds, twice the area moved the lowest segregation energy by 0.03 eV on average (3% of the mean size, and at most 0.05 eV), and the change in the work of separation by 0.02 eV on average (2% of the mean size, and at most 0.03 eV). Harder searches on other potentials found a form over 0.05 eV lower, in the bulk or at the boundary, in 1 of 20 random cases, and on the faces in 1 of 20. The wider cells were of NiAl, RuAl and TiN, the searches were in those, ZrN and TaN, and neither had a silicide or an antisite. An added guest in a conducting compound has many forms. ", "lab_check": "Too few measurements could be compared to pass or fail our segregation energies in conducting compounds. Against the only one, a loosely measured free energy in NiAl, r²SCAN bound the guest too strongly, by 438% of the measured size.", "clean_boundary": {"method": "r²SCAN", "crystal": "C54", "disorientation_deg": 88.03, "energy_J_m2": 0.273, "excess_volume_A": 0.12, "work_of_separation_J_m2": 3.71, "roomiest_hole_radius_A": 2.19, "roomiest_hole_radius_in_the_bulk_A": 1.74, "repeat_in_coincidence_cells": 1, "found_by": "A search of 1,394 trials on interatomic potentials, ranked by the learned PET-MAD, varied the grains' slide, the boundary's number of atoms and its repeat, at the crystal's composition. r²SCAN relaxed the lowest candidates, and this is the lowest of those that ended soundly, or the simplest that ties with it."}, "in_the_perfect_crystal": [{"form": "interstitial", "r²SCAN": {"nearest_site_of_the_clean_cell_A": 1.44, "guest_to_neighbours_A": {"Si": [1.75, 1.76], "Ti": [1.94, 2.35, 2.35]}, "guest_Voronoi_volume_A3": 9.5, "largest_move_of_the_host_A": 0.37, "guest_Bader_charge_e": -1.71}}, {"form": "interstitial", "r²SCAN": {"nearest_site_of_the_clean_cell_A": 1.26, "guest_to_neighbours_A": {"Si": [1.68, 1.68], "Ti": [2.24, 2.24]}, "guest_Voronoi_volume_A3": 9.8, "largest_move_of_the_host_A": 0.45, "guest_Bader_charge_e": -1.77, "above_the_lowest_eV": 0.04}}], "at_the_boundary": [{"form": "interstitial, on the plane", "such_places_per_nm2": 7.07, "r²SCAN": {"nearest_site_of_the_clean_cell_A": 1.31, "guest_to_neighbours_A": {"Si": [1.69, 1.69], "Ti": [2.1, 2.43]}, "guest_Voronoi_volume_A3": 10.8, "largest_move_of_the_host_A": 0.4, "guest_Bader_charge_e": -1.74, "segregation_energy_eV": -0.79}}, {"form": "interstitial, 0.7 Å from the plane", "such_places_per_nm2": 14.13, "r²SCAN": {"nearest_site_of_the_clean_cell_A": 1.33, "guest_to_neighbours_A": {"Si": [1.68], "Ti": [1.9, 1.99]}, "guest_Voronoi_volume_A3": 10.8, "largest_move_of_the_host_A": 0.4, "guest_Bader_charge_e": -1.52, "segregation_energy_eV": -0.68}}, {"form": "interstitial, 0.8 Å from the plane", "such_places_per_nm2": 14.13, "r²SCAN": {"nearest_site_of_the_clean_cell_A": 1.33, "guest_to_neighbours_A": {"Si": [1.71, 1.89], "Ti": [1.95, 2.39]}, "guest_Voronoi_volume_A3": 10.3, "largest_move_of_the_host_A": 0.38, "guest_Bader_charge_e": -1.65, "segregation_energy_eV": -0.54}}, {"form": "interstitial, 1.5 Å from the plane", "such_places_per_nm2": 14.13, "r²SCAN": {"nearest_site_of_the_clean_cell_A": 1.36, "guest_to_neighbours_A": {"Si": [1.73, 1.82], "Ti": [2.0, 2.02]}, "guest_Voronoi_volume_A3": 9.7, "largest_move_of_the_host_A": 0.41, "guest_Bader_charge_e": -1.68, "segregation_energy_eV": -0.22}}, {"form": "interstitial, 1.3 Å from the plane", "such_places_per_nm2": 14.13, "r²SCAN": {"nearest_site_of_the_clean_cell_A": 1.48, "guest_to_neighbours_A": {"Si": [1.77, 1.78], "Ti": [1.95, 2.1]}, "guest_Voronoi_volume_A3": 10.6, "largest_move_of_the_host_A": 0.37, "guest_Bader_charge_e": -1.68, "segregation_energy_eV": -0.21}}, {"form": "interstitial, 3.0 Å from the plane", "such_places_per_nm2": 14.13, "r²SCAN": {"nearest_site_of_the_clean_cell_A": 1.2, "guest_to_neighbours_A": {"Si": [1.69, 1.71], "Ti": [2.23, 2.25]}, "guest_Voronoi_volume_A3": 9.8, "largest_move_of_the_host_A": 0.5, "guest_Bader_charge_e": -1.76, "segregation_energy_eV": -0.07}}], "lowest_form": {"segregation_energy_eV": {"r²SCAN": -0.79, "PBEsol": -0.72, "RPBE": -0.72}, "agreement": "The methods agree on the sign. In r²SCAN, PBEsol and RPBE the boundary binds the guest. They span 0.07 eV, or 9% of the largest."}, "cohesion": {"method": "The cell is parted at the weakest cut that was found for the clean boundary (others may be as weak) by 13 Å of vacuum, with a dipole correction, and relaxed. The change in the work of separation is the guest's energy on the faces less that in its lowest form at the boundary (Rice and Wang's measure), so a positive one strengthens it and a negative one embrittles it. This is ideal brittle parting, with no plasticity, and it matters only as far as the guest gathers there. r²SCAN relaxed 4 of the potential's forms on the faces.", "lab_check": "Too few measurements could be compared to pass or fail our changes to cohesion in conducting compounds. r²SCAN had the right sign for 0 of 2 guests that mechanical tests find to strengthen NiAl's boundaries, or for 2 of 2 with the guest left where the cut finds it. No other compound was checked.", "doubts": ["Some of these results are doubtful; see the notes after them."], "with_the_guest_in_its_lowest_form_on_or_just_under_either_face": {"form": "added, in the outermost plane of a face that ends in Si", "r²SCAN": {"guest_to_neighbours_A": {"Si": [1.72], "Ti": [1.99, 2.04]}, "largest_move_of_the_host_A": 1.32, "guest_Bader_charge_e": -1.49, "change_in_work_function_eV": 0.06, "segregation_energy_eV": -3.69}, "change_in_work_of_separation_eV_per_guest": {"r²SCAN": -2.91, "PBEsol": -3.07, "RPBE": -2.96}, "at_this_coverage": {"r²SCAN": {"J_m2": -0.41, "percent_of_the_clean_work": -11.1}}, "agreement": "The methods agree on the sign. In r²SCAN, PBEsol and RPBE it lowers the work of separation of the boundary. They span 0.16 eV, or 5% of the largest."}, "with_the_guest_left_where_that_cut_finds_it": {"form": "added, in the outermost plane of a face that ends in Si", "r²SCAN": {"guest_to_neighbours_A": {"Si": [1.71], "Ti": [1.98, 2.07]}, "largest_move_of_the_host_A": 1.42, "guest_Bader_charge_e": -1.49, "change_in_work_function_eV": 0.03, "segregation_energy_eV": -3.55}, "change_in_work_of_separation_eV_per_guest": {"r²SCAN": -2.76, "PBEsol": -2.95, "RPBE": -2.81}, "at_this_coverage": {"r²SCAN": {"J_m2": -0.39, "percent_of_the_clean_work": -10.5}}, "agreement": "The methods agree on the sign. In r²SCAN, PBEsol and RPBE it lowers the work of this parting, which isn't the easiest. They span 0.19 eV, or 6% of the largest."}, "notes_on_the_results": {"doubts": ["A form that counts on the faces moves three or more of the host's atoms by over 0.6 Å in this narrow cell, so its energy may depend on the coverage. "]}}, "structure": {"about": "The lowest form at the boundary, relaxed in r²SCAN, in Å, from the guest outwards. The boundary is normal to z.", "cell": [[9.558, 5.923, 0.0], [-9.558, 5.923, 0.0], [0.0, 0.0, 23.911]], "atoms": "O 0.00 0.00 0.00; Si 0.83 0.28 1.45; Si 0.83 0.28 -1.45; Ti -1.78 1.11 0.00; Ti 1.65 -1.79 0.00; Si -1.85 -0.74 2.07; Si -1.86 -0.74 -2.07; Si -0.67 -2.75 -1.16; Si -0.67 -2.75 1.16; Ti 3.00 1.19 0.00; Ti -0.67 1.32 -3.09; Ti -0.67 1.32 3.09; Si -0.66 3.17 1.16; Si -0.66 3.18 -1.16; Ti 0.55 -1.68 3.07; Ti 0.55 -1.68 -3.08; Ti -3.07 -1.79 0.00; Si 1.77 2.35 2.00; Si 1.77 2.35 -2.00; Si 3.00 -0.78 2.00; Si 3.00 -0.78 -2.01; Si -3.03 2.22 2.00; Si -3.03 2.22 -2.01; Si -4.22 0.23 1.16; Si -4.22 0.23 -1.16; Si 1.74 0.38 4.02; Si 1.74 0.38 -4.02; Ti 1.71 4.14 0.00; Si 1.73 -3.69 2.00; Si 1.73 -3.69 -2.00; Si -3.05 0.38 4.00; Si -3.05 0.38 -4.01; Ti -1.81 -4.76 0.00; Si -1.86 -2.58 3.98; Si -1.86 -2.58 -3.98; Si 4.14 -2.75 -1.15; Si 4.14 -2.75 1.15; Si -0.67 -0.64 5.05; Si -0.67 -0.64 -5.05; Si -3.05 -3.69 2.00; Si -3.05 -3.69 -2.00; Ti 4.11 1.31 3.03; Ti 4.11 1.31 -3.03; Ti 0.55 4.29 3.04; Ti 0.55 4.29 -3.04; Si 4.14 3.21 1.15; Si 4.14 3.21 -1.15; Ti -4.22 -1.65 3.04; Ti -4.22 -1.65 -3.04; Si 5.34 0.23 1.16; Si 5.34 0.23 -1.16; Si -1.86 3.36 3.99; Si -1.85 3.36 -3.99; Ti -0.66 -4.61 3.04; Ti -0.66 -4.61 -3.04; Si 2.93 -2.58 3.99; Si 2.93 -2.58 -3.99; Si 0.55 2.34 5.04; Si 0.55 2.34 -5.04; Si 2.94 3.35 4.01; Si 2.94 3.35 -4.01; Si 0.54 -3.60 5.04; Si 0.54 -3.60 -5.04; Ti 5.34 -1.65 3.03; Ti 5.34 -1.66 -3.03; Ti -5.44 1.31 3.03; Ti -5.44 1.31 -3.04; Ti -1.85 1.42 5.98; Ti 1.74 -1.55 5.98; Ti 1.74 -1.55 -5.98; Ti -1.85 1.42 -5.98; Si 4.13 -0.63 5.04; Si 4.13 -0.64 -5.04; Ti -6.60 1.17 0.00; Ti 6.49 -1.79 0.00; Ti 2.94 1.41 5.98; Ti 2.94 1.41 -5.99; Ti -3.04 -1.56 5.99; Ti -3.04 -1.56 -5.99; Si -6.62 -0.72 2.00; Si -6.62 -0.72 -2.00; Si -4.23 2.33 5.03; Si -4.23 2.33 -5.03; Si 0.55 0.49 6.94; Si 0.55 0.49 -6.94; Si -0.66 5.30 5.04; Si -0.66 5.30 -5.04; Si -0.66 -2.48 6.94; Si -0.66 -2.48 -6.95; Si -5.43 -0.63 5.03; Si -5.43 -0.63 -5.04; Ti 1.74 4.37 5.99; Ti 1.74 4.38 -5.99; Si 6.52 0.38 3.99; Si 6.52 0.38 -3.99; Si 5.33 2.32 5.03; Si 5.32 2.33 -5.03; Ti -1.85 -4.51 5.98; Ti -1.85 -4.51 -5.99; Si -0.66 3.46 6.94; Si -0.66 3.45 -6.94; Si 7.72 -0.73 -2.00; Si 7.72 -0.73 2.00; Si -4.23 0.49 6.94; Si -4.23 0.49 -6.94; Si -1.85 -0.52 7.98; Si -1.85 -0.52 -7.98; Si 4.12 -2.47 6.94; Si 4.12 -2.47 -6.94; Si 2.93 -0.52 7.98; Si 2.93 -0.52 -7.98; Si 1.75 2.44 7.98; Si 1.75 2.44 -7.98; Si 5.33 0.49 6.94; Si 5.33 0.49 -6.94; Si -7.81 0.39 3.99; Si -7.81 0.39 -3.99; Si 0.55 -5.43 -6.95; Si 0.55 -5.44 6.95; Si -3.03 2.44 7.98; Si -3.03 2.44 -7.98; Si 1.75 -3.48 7.98; Si 1.75 -3.48 -7.98; Ti 6.52 -1.55 -5.99; Ti 6.52 -1.55 5.99; Ti -6.62 1.41 5.99; Ti -6.63 1.41 -5.99; Ti 0.56 -1.45 8.93; Ti 0.56 -1.45 -8.93; Si -9.01 0.24 1.15; Ti -0.66 1.51 8.93; Si -9.01 0.24 -1.15; Ti -0.66 1.51 -8.93; Si -5.43 -2.47 6.94; Si -5.43 -2.47 -6.94; Si -3.03 -3.49 7.98; Si -3.03 -3.49 -7.99; Ti 4.12 1.51 8.93; Ti 4.12 1.51 -8.93; Ti -4.22 -1.45 8.93; Ti -4.22 -1.45 -8.93; Ti -0.66 -4.42 8.93; Ti -0.66 -4.42 -8.93; Ti 0.56 4.47 8.93; Ti 0.56 4.47 -8.93; Si 1.73 0.58 9.96; Si 1.73 0.58 -9.96; Si -6.63 -0.52 7.98; Si -6.63 -0.52 -7.99; Si -1.84 -2.38 9.96; Si -1.84 -2.38 -9.96; Si -3.04 0.58 9.96; Si -3.04 0.58 -9.96; Ti 5.34 -1.45 8.93; Ti 5.34 -1.45 -8.93; Ti -5.44 1.51 8.93; Ti -5.44 1.51 -8.93; Si 2.94 -2.38 9.96; Si 2.94 -2.38 -9.96; Si -1.84 3.55 9.96; Si -1.84 3.55 -9.96; Si -0.66 -0.38 10.80; Si -0.66 -0.38 -10.80; Si 2.94 3.54 9.96; Si 2.94 3.54 -9.96; Si 7.71 -0.52 7.98; Si 7.71 -0.52 -7.98; Si 0.56 2.58 10.80; Si 0.56 2.58 -10.80; Si 0.56 -3.34 10.80; Si 0.56 -3.34 -10.80; Si 4.12 -0.38 10.80; Si 4.12 -0.38 -10.80; Si -4.22 2.58 10.80; Si -4.22 2.58 -10.80; Si 6.51 0.58 9.96; Si 6.51 0.58 -9.96; Si -5.44 -0.38 10.80; Si -5.44 -0.38 -10.80; Ti 1.70 -1.32 11.95; Ti -1.80 1.65 11.95; Si 5.34 2.58 10.80; Si 5.34 2.58 -10.80; Ti -3.08 -1.32 11.95; Ti 2.97 1.65 11.95; Si -7.82 0.58 9.96; Si -7.82 0.58 -9.96; Ti -1.80 -4.28 11.95; Ti 1.70 4.61 11.95; Ti 6.48 -1.32 11.95; Ti -6.58 1.65 11.95; Si 8.90 -0.38 10.80; Si 8.90 -0.38 -10.80"}, "run_times": ["relaxations with the learned potential PET-MAD, which propose the guest's sites, 3 runs (96 to 192 atoms): 152 to 468 s each on 16 vCPUs (AMD EPYC).", "r²SCAN relaxation, 18 runs (96 to 193 atoms): 93 to 504 s each on 8 vCPUs (AMD EPYC).", "r²SCAN single point, with a search for lower electronic states, in the DFT code, 3 runs (96 to 97 atoms): 325 to 349 s each on 8 vCPUs (AMD EPYC).", "PBEsol stresses of the perfect crystal, for its lattice, in the DFT code (6 atoms): 76 s on 16 vCPUs (AMD EPYC).", "PBEsol single point, with a search for lower electronic states, in the DFT code, 2 runs (96 to 97 atoms): 181 to 206 s each on 8 vCPUs (AMD EPYC).", "RPBE stresses of the perfect crystal, for its lattice, in the DFT code (6 atoms): 59 s on 16 vCPUs (AMD EPYC).", "RPBE single point, with a search for lower electronic states, in the DFT code, 2 runs (96 to 97 atoms): 165 to 172 s each on 8 vCPUs (AMD EPYC).", "r²SCAN single point, with a search for lower electronic states, in the DFT code, 6 runs (192 to 193 atoms): 38 to 77 s each on one H200.", "r²SCAN single point, with a search for lower electronic states, in the DFT code, 4 runs (192 to 193 atoms): 41 to 79 s each on one H100.", "PBEsol single point, with a search for lower electronic states, in the DFT code, 5 runs (192 to 193 atoms): 25 to 54 s each on one H200.", "RPBE single point, with a search for lower electronic states, in the DFT code, 4 runs (192 to 193 atoms): 27 to 42 s each on one H200.", "r²SCAN relaxation, 3 runs (192 to 193 atoms): 18 to 31 s each on one H100.", "r²SCAN relaxation, 6 runs (192 to 193 atoms): 19 to 31 s each on one H200.", "RPBE single point, with a search for lower electronic states, in the DFT code (192 atoms): 38 s on one H100."]}